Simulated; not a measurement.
{"formula": "LaYNi4In2", "space_group": "Pmm2", "property": "plasma frequency and Fermi velocity", "method": {"name": "r²SCAN", "program": "The DFT code and BoltzTraP2 26.3.1", "known_error": "In our tests on 28 metals, its plasma frequencies missed the measured ones by 13% in the median and were mostly too high, most of all in the magnets Fe and FeSn, at 1.7 and 2.6 times the measured."}, "notes": ["BoltzTraP2 interpolated the bands from 595 irreducible k-points. The sums over the Fermi surface are at 300 K, without spin–orbit coupling. The plasma frequency is Drude's, unscreened. All electrons are taken to have one mean free path λ, which isn't calculated. Correlations that make electrons heavier are left out."], "values": {"plasma_frequency_eV": 3.57, "rms_fermi_velocity_1e5_m_per_s": 4.45, "resistivity_times_mean_free_path_1e-16_ohm_m2": 18.3, "lowest_plasma_frequency_eV": 3.17, "highest_plasma_frequency_eV": 4.06, "resistivity_times_mean_free_path_along_best_axis_1e-16_ohm_m2": 14.1, "resistivity_times_mean_free_path_along_worst_axis_1e-16_ohm_m2": 22.8}, "structure": {"cell": {"a": 4.034, "b": 5.179, "c": 7.069}, "sites": [["La", "1a", 0, 0, 0], ["Y", "1b", 0, 0.5, 0.4674], ["Ni", "1a", 0, 0, 0.6242], ["Ni", "1b", 0, 0.5, 0.8476], ["Ni", "2h", 0.5, 0.2597, 0.728], ["In", "1c", 0.5, 0, 0.3945], ["In", "1d", 0.5, 0.5, 0.0886]], "relaxed_in": "r²SCAN", "starting_structure": "a calculated one from the Open Quantum Materials Database"}, "ground_state": {"method": "r²SCAN", "program": "dft", "energy_above_hull_meV_per_atom": 16, "magnetic_order": "none"}, "notes_on_the_results": {"notes": ["The plasma frequency is 4.06 eV along a, 3.41 along b and 3.17 along c, with a root mean square of 3.57. On their own k-mesh, these sums have 0.45 states per eV and atom at the Fermi level.", "The resistivity times λ is 14.1 × 10⁻¹⁶ Ω m² along a, 20.3 along b and 22.8 along c, with a harmonic mean of 18.3."]}, "run_times": {"this_property": ["r²SCAN single point with band energies (8 atoms, 280 k-points, bands at 96 k-points): 40 s on 4 vCPUs (AMD EPYC).", "r²SCAN single point with band energies, 4 runs (8 atoms, 280 k-points): from 17 s (bands at 240 k-points) to 26 s (bands at 595 k-points) on 16 vCPUs (AMD EPYC), summing to 80 s.", "BoltzTraP2, band interpolation and Boltzmann transport, 3 runs (8 atoms): from 5 s (5 bands, 96 irreducible k-points) to 6 s (6 bands, 595 irreducible k-points) on 4 vCPUs (AMD EPYC), summing to 16 s.", "Together these used 25 vCPU-minutes."]}}